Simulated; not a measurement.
{"case": "Se in place of Si at the interface of C49-TiSi₂(010) on Si(001)", "method": "The results below are calculated by density functional theory, and not measured. Each follows the name of its functional. The learned potential PET-MAD relaxed 262 starting structures. From its lowest, undistorted sites and displacements of the best, r²SCAN in our DFT code (PAW, 500 eV, Gaussian smearing of 0.1 eV) relaxed 19 to 0.02 eV/Å on a shifted 3×3 k-mesh, and gave the listed sites' values on 6×6. The slab has a dipole correction. Its two ends are held, at the distance that PET-MAD's relaxation or else the clean cell gave, unless r²SCAN's stress across it was over 0.3 GPa and so reset that. HSE06, also in our DFT code, ran on the whole cell at r²SCAN's structures. Its value is its difference from r²SCAN on 4×4, added to r²SCAN's. Taking that on 3×3 instead moves the energies and shifts that are given by up to 0.01 eV. For 5 of HSE06's sites our DFT code warned that a state with a gap or unpaired electrons might lie lower, which wasn't pursued. Band edges are the bulk crystal's in the same functional, placed in the cell by the potential at its atoms. For the lower density, only each region's lowest site, and any undistorted rival of a distorted one, were relaxed again by r²SCAN in a wider cell, with spin where they had it and values on 3×3. The meshes leave a change of under about 0.03 eV between the densities unresolved. A site has spin only where a moment is given. Nothing has spin–orbit coupling.", "check_against_measurements": "This method failed its check against measurements: r²SCAN missed 14 segregation and partition energies at silicides and germanides by 0.46 eV (root mean square), against 0.28 eV for guessing zero, though nearly all of those rest on one study each and about half weren't at equilibrium. Its shifts at the lowest site missed 22 measured changes in the effective barrier, mostly at unknown densities of dopant, by 0.26 eV, against 0.29 eV for guessing no change, and had the right sign for only 11 of the 15 that were 0.1 eV or more. No measurement tested the segregation energy from the semiconductor's interior, which site is lowest, the barriers themselves, or any value in HSE06 or at the lower density.", "numerical_checks": "In 24 cases at contacts, r²SCAN single points in VASP came within 0.08 eV of our DFT code's for one segregation energy each and any shift, and a finer k-mesh moved those by up to 0.04 eV. A longer search found no lower site for that energy but for a form of Se in Si that only a dense sheet can take. A slab thinner by a fifth moved four dopants' energies at one contact by up to 0.07 eV from the semiconductor's interior and 0.13 eV from the metal's.", "limits": "This is one ordered interface at 0 K, with one dopant atom in each cell. It has no steps, dislocations, vacancies, clusters or second phases, which can dominate a real sample, and nothing tests whether so much of the dopant would dissolve.", "interface": "Calculated figures here are r²SCAN's, unless another method is named. C49-TiSi₂ (space group Cmcm, with a = 3.53, b = 13.52 and c = 3.57 Å before straining) is laid with its (010) face on Si(001), and its [0 0 1] direction along the semiconductor's [1 3 0]. The semiconductor has r²SCAN's own lattice, and the contact is strained to fit it, by −3.4% along that direction and −2.4% across it. That leaves it under a mean compression of 8.3 GPa, which a relaxed film lacks. That stress raises a dopant's energy inside the contact by about 0.26 eV for each 5 Å³ that it adds, and does the opposite for one that shrinks the crystal. This orientation was picked because it fits a small cell, and needn't be the one in which a real film grows. The Si ends in a plane of 4 Si, with 1 bond between those atoms. The next plane has 5 Si, and the one over it 5 Ti. The bonds from the semiconductor to the contact, up to 1.2 times the sum of the covalent radii, are 6 Si–Si of 2.36 to 2.56 Å and 4 Si–Ti of 2.67 to 2.79 Å. The slab has 29 Å of the semiconductor under 17 Å of the contact. The contact's far face is held on the strained crystal's sites, and is bare. Hydrogen closes every bond of the semiconductor's far face. The learned potential PET-MAD searched over where each crystal ends and how the two lie, with single atoms of Ti and Si added or removed, and r²SCAN relaxed 10 of its lowest structures. The lowest of those was taken. Short anneals with that potential then found no lower arrangement of the same atoms, and in r²SCAN another is only 0.10 eV higher. The search may have missed a lower structure, and kept only abrupt ones, so any mixing or further reaction of the two crystals is left out. The structure wasn't compared with a measured one.", "definitions": "The segregation energy is that of the cell with Se on the lowest site found at the interface, less that with it on the lowest found in one side's interior, both in place of Si. It is negative where the dopant prefers the interface, which reaches from about 3.9 Å under the boundary to 4.7 Å over it. The boundary is the height at which Si, below, meets C49-TiSi₂. The energies in sites count from that lowest site at the interface. Every cell is neutral and has one dopant, so in an interior too the dopants form a sheet. Its carriers can pass to the other side, 1 to 2 nm away, so that reference isn't a bulk crystal's at a set Fermi level. The shift is the doped cell's barrier for electrons less the clean cell's, from the electrostatic potential at the deep atoms of each side, so that it includes any band bending in the first 1 to 2 nm. The barrier for holes changes by as much the other way. A barrier lies between the Fermi level and a band edge of bulk Si, and is negative where the Fermi level is in that band. Se was also tried in place of Ti or as an interstitial, with DFT only where the potential put that near the lowest. Sites that replace different atoms are compared at the chemical potentials that the crystals Si and TiSi₂ set.", "warnings": ["Some of these results are doubtful; see the notes after them."], "dopant_density_in_1e14_per_cm2": 1.69, "segregation_energy_eV": {"from the interior of Si": {"r2SCAN": -2.84, "HSE06": -2.99}, "from the interior of C49-TiSi₂": {"r2SCAN": -2.66, "HSE06": -2.77}}, "electron_barrier_shift_eV": {"r2SCAN": null, "HSE06": null}, "lowest_site_at_the_interface": {"relaxed_in": "r2SCAN", "place": "the first atomic layer of C49-TiSi₂", "sort": "in place of Si", "height_over_the_boundary_A": 0.5, "neighbours": "4 Ti at 2.63 to 2.66 Å", "replaces_atom": 88, "an_atom_beside_it_bonds_to_one_beside_its_copy_in_the_next_cell": true, "largest_move_of_another_atom_A": 0.7}, "partition_energy_eV": {"inside C49-TiSi₂ less inside Si": {"r2SCAN": -0.18, "HSE06": -0.22}}, "barriers_eV": {"r2SCAN": {"clean": {"for electrons": 0.4, "for holes": 0.38}}, "HSE06": {"clean": {"for electrons": 0.53, "for holes": 0.62}}}, "at_a_lower_density_in_r2SCAN": {"dopant_density_in_1e14_per_cm2": 0.84, "segregation_energy_eV": {"from the interior of Si": -2.91, "from the interior of C49-TiSi₂": -2.62}, "electron_barrier_shift_eV": 0.13, "neighbours_at_the_interface": "4 Ti at 2.55 to 2.63 Å"}, "sites": [{"relaxed_in": "r2SCAN", "place": "the interior of Si", "sort": "in place of Si", "height_over_the_boundary_A": -15.8, "neighbours": "4 Si at 2.55 to 2.56 Å", "replaces_atom": 61, "counts_as_the_interface": false, "energy_eV": {"r2SCAN": 2.84, "HSE06": 2.99}, "raises_the_upper_ends_levels_against_the_lowers_by_eV": {"r2SCAN": 0.48}}, {"relaxed_in": "r2SCAN", "place": "the sixth atomic layer of Si", "sort": "in place of Si", "height_over_the_boundary_A": -7.7, "neighbours": "4 Si at 2.51 to 2.63 Å", "replaces_atom": 58, "counts_as_the_interface": false, "energy_eV": {"r2SCAN": 2.73}, "raises_the_upper_ends_levels_against_the_lowers_by_eV": {"r2SCAN": 0.39}}, {"relaxed_in": "r2SCAN", "place": "the third atomic layer of Si", "sort": "in place of Si", "height_over_the_boundary_A": -3.7, "neighbours": "3 Si at 2.39 to 2.44 Å", "replaces_atom": 79, "largest_move_of_another_atom_A": 1.2, "counts_as_the_interface": true, "energy_eV": {"r2SCAN": 1.87, "HSE06": 1.83}, "electron_barrier_shift_eV": {"r2SCAN": -0.37, "HSE06": -0.5}}, {"relaxed_in": "r2SCAN", "place": "the first atomic layer of Si", "sort": "in place of Si", "height_over_the_boundary_A": -1.0, "neighbours": "2 Si at 2.37 to 2.40 Å and 1 Ti at 2.83 Å", "replaces_atom": 81, "moved_off_that_site_A": 0.4, "counts_as_the_interface": true, "energy_eV": {"r2SCAN": 1.11}, "electron_barrier_shift_eV": {"r2SCAN": -0.18}}, {"relaxed_in": "r2SCAN", "place": "the first atomic layer of C49-TiSi₂", "sort": "in place of Si", "height_over_the_boundary_A": 0.5, "neighbours": "4 Ti at 2.63 to 2.66 Å", "replaces_atom": 88, "an_atom_beside_it_bonds_to_one_beside_its_copy_in_the_next_cell": true, "largest_move_of_another_atom_A": 0.7, "counts_as_the_interface": true, "energy_eV": {"r2SCAN": 0.0, "HSE06": 0.0}, "electron_barrier_shift_eV": {"r2SCAN": null, "HSE06": null}}, {"relaxed_in": "r2SCAN", "place": "the first atomic layer of C49-TiSi₂", "sort": "in place of Si", "height_over_the_boundary_A": 0.7, "neighbours": "1 Si at 2.33 Å and 4 Ti at 2.58 to 2.69 Å", "replaces_atom": 82, "counts_as_the_interface": true, "energy_eV": {"r2SCAN": 0.05}, "electron_barrier_shift_eV": {"r2SCAN": -0.03}}, {"relaxed_in": "r2SCAN", "place": "the first atomic layer of C49-TiSi₂", "sort": "in place of Si", "height_over_the_boundary_A": 0.8, "neighbours": "4 Ti at 2.56 to 2.65 Å", "replaces_atom": 94, "counts_as_the_interface": true, "energy_eV": {"r2SCAN": 0.04, "HSE06": 0.17}, "electron_barrier_shift_eV": {"r2SCAN": 0.2, "HSE06": 0.26}}, {"relaxed_in": "r2SCAN", "place": "the interior of C49-TiSi₂", "sort": "in place of Si", "height_over_the_boundary_A": 7.8, "neighbours": "6 Ti at 2.55 to 2.78 Å and 2 Si at 2.56 to 2.57 Å", "replaces_atom": 128, "counts_as_the_interface": false, "energy_eV": {"r2SCAN": 2.66, "HSE06": 2.77}}, {"relaxed_in": "r2SCAN", "place": "the interior of C49-TiSi₂", "sort": "in place of Si", "height_over_the_boundary_A": 10.6, "neighbours": "4 Si at 2.54 Å and 4 Ti at 2.63 to 2.65 Å", "replaces_atom": 140, "counts_as_the_interface": false, "energy_eV": {"r2SCAN": 2.72}}], "change_in_an_electrons_potential_energy": {"about": "In r²SCAN, with the dopant on that lowest site: the median over the other atoms in slices of 4 Å, against the deep atoms of Si.", "height_over_the_boundary_A": [-29, -26, -23, -19, -14, -10, -6, -2, 3, 7, 10, 14, 17], "eV": [0.0, 0.0, 0.0, 0.0, 0.0, 0.0, 0.0, 0.05, -0.11, -0.09, -0.09, -0.09, -0.09]}, "why_null": ["For r²SCAN's shift, HSE06's shift and a shift in sites: a site's form may exist only in a dense sheet, and no wider cell bore it out."], "structures": {"about": "Cartesian positions in Å, both relaxed in r²SCAN. The doped one has the lowest site at the interface, and began from PET-MAD's relaxed structure. Atoms count from 1.", "cell": [[7.6993, 0.0, 0.0], [0.0, 7.6993, 0.0], [0.0, 0.0, 61.1547]], "boundary_z": 37.22, "held_atoms": [1, 2, 9, 10, 17, 18, 25, 26, 33, 34, 35, 36, 37, 38, 39, 40, 141, 143, 144, 149, 151, 152, 157, 159, 160, 165, 167, 168, 173, 175, 176], "clean": ["Si 3.557 3.854 7.873", "Si 3.905 5.779 9.159", "Si 5.825 1.930 10.520", "Si 5.788 3.855 11.880", "Si 0.014 0.005 13.240", "Si 0.016 1.930 14.601", "Si 1.941 5.780 15.962", "Si 1.941 0.005 17.323", "Si 3.558 0.004 7.873", "Si 3.905 1.929 9.159", "Si 5.825 5.779 10.520", "Si 5.788 0.005 11.880", "Si 0.014 3.855 13.240", "Si 0.016 5.780 14.601", "Si 1.941 1.930 15.962", "Si 1.941 3.856 17.323", "Si 7.406 3.855 7.877", "Si 0.056 5.780 9.162", "Si 1.976 1.930 10.520", "Si 1.939 3.855 11.880", "Si 3.864 0.005 13.241", "Si 3.866 1.930 14.602", "Si 5.791 5.780 15.963", "Si 5.791 0.006 17.325", "Si 7.405 0.005 7.877", "Si 0.055 1.930 9.162", "Si 1.977 5.780 10.520", "Si 1.939 0.005 11.880", "Si 3.864 3.855 13.241", "Si 3.866 5.780 14.602", "Si 5.791 1.930 15.963", "Si 5.791 3.855 17.325", "H 2.084 3.853 7.670", "H 4.124 3.854 6.500", "H 2.085 0.004 7.669", "H 4.125 0.004 6.500", "H 0.270 3.855 6.503", "H 5.932 3.857 7.678", "H 5.931 0.006 7.679", "H 0.269 0.005 6.503", "Si 3.865 3.856 18.685", "Si 3.865 5.781 20.047", "Si 5.790 1.931 21.404", "Si 5.790 3.855 22.765", "Si 0.012 0.007 24.131", "Si 0.013 1.932 25.493", "Si 1.941 5.781 26.832", "Si 1.935 7.697 28.195", "Si 3.852 3.857 29.578", "Si 3.865 0.006 18.685", "Si 3.864 1.931 20.046", "Si 5.791 5.781 21.406", "Si 5.791 0.008 22.765", "Si 0.011 3.855 24.130", "Si 0.007 5.780 25.491", "Si 1.941 1.932 26.847", "Si 1.947 3.865 28.195", "Si 3.840 0.003 29.572", "Si 0.017 3.856 18.685", "Si 0.017 5.780 20.047", "Si 1.941 1.931 21.411", "Si 1.941 3.857 22.774", "Si 3.871 0.007 24.130", "Si 3.869 1.931 25.493", "Si 5.791 5.781 26.871", "Si 5.788 0.012 28.233", "Si 0.042 3.861 29.572", "Si 0.017 0.006 18.685", "Si 0.018 1.931 20.046", "Si 1.941 5.781 21.410", "Si 1.941 0.006 22.774", "Si 3.869 3.856 24.131", "Si 3.875 5.782 25.491", "Si 5.791 1.931 26.862", "Si 5.794 3.851 28.233", "Si 0.031 0.006 29.578", "Si 3.858 5.783 30.941", "Si 5.791 1.932 32.186", "Si 5.746 3.801 33.576", "Si 7.690 7.697 35.047", "Si 0.005 1.911 36.420", "Si 3.450 6.584 38.231", "Si 3.818 1.926 30.931", "Si 5.791 5.782 32.290", "Si 5.836 0.063 33.577", "Si 7.598 3.819 35.003", "Si 7.041 5.776 36.259", "Si 1.941 1.935 37.767", "Si 0.025 5.780 30.941", "Si 1.941 1.932 32.390", "Si 1.907 3.900 33.739", "Si 3.984 0.047 35.004", "Si 3.878 1.955 36.421", "Si 6.501 0.504 38.177", "Si 0.065 1.937 30.931", "Si 1.941 5.782 32.319", "Si 1.975 7.664 33.739", "Si 3.892 3.867 35.048", "Si 4.540 5.789 36.260", "Si 5.080 3.367 38.178", "Ti 1.166 7.320 38.961", "Ti 6.557 0.385 42.940", "Si 1.170 7.319 43.556", "Si 7.329 6.559 40.881", "Si 0.401 1.165 40.927", "Ti 4.208 1.212 38.957", "Ti 1.941 1.936 42.971", "Si 4.256 1.167 43.559", "Si 2.696 0.401 40.921", "Si 3.481 2.706 40.927", "Ti 2.716 4.250 38.961", "Ti 0.389 5.016 42.934", "Si 2.711 4.252 43.556", "Si 1.185 3.470 40.921", "Si 1.941 5.785 40.912", "Ti 7.373 2.658 38.957", "Ti 5.024 3.486 42.940", "Si 7.325 2.704 43.559", "Si 5.790 1.936 40.916", "Si 6.557 4.242 40.883", "Ti 5.791 5.785 38.748", "Ti 3.493 6.555 42.934", "Si 5.790 5.785 43.573", "Si 4.252 5.012 40.881", "Si 5.024 7.328 40.883", "Si 0.433 4.986 38.231", "Ti 2.710 0.396 45.803", "Si 0.400 1.162 45.160", "Ti 5.790 1.936 45.805", "Si 3.481 2.709 45.160", "Ti 4.252 5.016 45.806", "Si 1.941 5.785 45.165", "Ti 1.171 3.476 45.803", "Si 6.561 4.243 45.169", "Ti 7.329 6.555 45.806", "Si 5.020 7.327 45.169", "Ti 0.401 1.166 49.816", "Si 2.710 0.396 50.507", "Si 1.171 7.326 47.814", "Si 1.941 1.936 47.817", "Ti 4.250 1.166 52.649", "Si 1.941 1.936 52.151", "Si 2.711 0.397 54.654", "Si 3.480 2.706 54.655", "Ti 3.481 2.706 49.816", "Si 5.790 1.936 50.507", "Si 4.251 1.166 47.815", "Si 5.020 3.476 47.819", "Ti 7.330 2.706 52.649", "Si 5.020 3.476 52.151", "Si 5.790 1.936 54.654", "Si 6.560 4.246 54.655", "Ti 1.941 5.786 49.816", "Si 4.250 5.016 50.507", "Si 2.710 4.246 47.814", "Si 3.480 6.557 47.819", "Ti 5.790 5.786 52.649", "Si 3.481 6.556 52.150", "Si 4.250 5.016 54.654", "Si 5.020 7.326 54.655", "Ti 6.560 4.246 49.818", "Si 1.171 3.476 50.507", "Si 7.330 2.706 47.815", "Si 0.401 5.015 47.819", "Ti 2.710 4.246 52.649", "Si 0.401 5.016 52.150", "Si 1.171 3.476 54.654", "Si 1.941 5.786 54.655", "Ti 5.021 7.326 49.818", "Si 7.330 6.556 50.507", "Si 5.790 5.786 47.816", "Si 6.561 0.396 47.819", "Ti 1.171 7.326 52.649", "Si 6.560 0.396 52.151", "Si 7.330 6.556 54.654", "Si 0.401 1.166 54.655"], "doped": ["Si 3.557 3.854 7.838", "Si 3.905 5.779 9.124", "Si 5.825 1.930 10.484", "Si 5.788 3.854 11.844", "Si 0.014 0.005 13.204", "Si 0.016 1.930 14.565", "Si 1.942 5.779 15.924", "Si 1.941 0.005 17.285", "Si 3.558 0.004 7.838", "Si 3.905 1.929 9.124", "Si 5.825 5.779 10.484", "Si 5.788 0.005 11.843", "Si 0.014 3.854 13.204", "Si 0.016 5.779 14.564", "Si 1.942 1.930 15.925", "Si 1.942 3.854 17.285", "Si 7.406 3.855 7.842", "Si 0.056 5.780 9.127", "Si 1.976 1.930 10.484", "Si 1.940 3.854 11.844", "Si 3.865 0.005 13.204", "Si 3.867 1.930 14.565", "Si 5.792 5.779 15.927", "Si 5.791 0.005 17.288", "Si 7.405 0.005 7.842", "Si 0.055 1.930 9.126", "Si 1.977 5.780 10.485", "Si 1.940 0.005 11.844", "Si 3.864 3.854 13.204", "Si 3.867 5.779 14.565", "Si 5.792 1.930 15.927", "Si 5.791 3.854 17.288", "H 2.084 3.853 7.634", "H 4.124 3.854 6.465", "H 2.085 0.004 7.634", "H 4.125 0.004 6.465", "H 0.270 3.855 6.468", "H 5.932 3.857 7.643", "H 5.931 0.006 7.644", "H 0.269 0.005 6.467", "Si 3.865 3.854 18.648", "Si 3.864 5.779 20.009", "Si 5.791 1.929 21.364", "Si 5.790 3.854 22.724", "Si 0.009 0.005 24.092", "Si 0.006 1.930 25.453", "Si 1.941 5.779 26.789", "Si 1.935 7.701 28.144", "Si 3.836 3.855 29.537", "Si 3.865 0.005 18.647", "Si 3.864 1.929 20.008", "Si 5.791 5.779 21.365", "Si 5.791 0.005 22.724", "Si 0.008 3.854 24.091", "Si 0.005 5.779 25.452", "Si 1.940 1.929 26.794", "Si 1.945 3.857 28.143", "Si 3.827 0.004 29.533", "Si 0.019 3.854 18.648", "Si 0.019 5.779 20.009", "Si 1.942 1.929 21.375", "Si 1.941 3.854 22.738", "Si 3.874 0.005 24.091", "Si 3.875 1.929 25.454", "Si 5.790 5.779 26.836", "Si 5.787 0.005 28.206", "Si 0.053 3.855 29.532", "Si 0.018 0.005 18.648", "Si 0.019 1.930 20.009", "Si 1.942 5.779 21.375", "Si 1.941 0.005 22.738", "Si 3.873 3.854 24.092", "Si 3.877 5.780 25.452", "Si 5.790 1.929 26.835", "Si 5.793 3.854 28.206", "Si 0.044 0.004 29.539", "Si 3.822 5.782 30.899", "Si 5.789 1.930 32.144", "Si 5.753 3.838 33.487", "Si 7.635 7.747 34.999", "Si -0.728 1.970 36.242", "Si 3.448 6.514 38.196", "Si 3.814 1.927 30.893", "Si 5.789 5.778 32.175", "Si 5.825 0.020 33.485", "Si 7.575 3.861 34.952", "Si 7.035 5.803 36.213", "Se 1.937 1.935 37.752", "Si 0.056 5.775 30.899", "Si 1.940 1.929 32.357", "Si 1.925 3.863 33.750", "Si 4.005 -0.004 34.951", "Si 4.608 1.886 36.244", "Si 6.511 0.488 38.244", "Si 0.066 1.933 30.894", "Si 1.940 5.778 32.344", "Si 1.955 7.695 33.749", "Si 3.944 3.810 35.003", "Si 4.546 5.755 36.215", "Si 5.069 3.379 38.242", "Ti 1.192 7.382 38.957", "Ti 6.555 0.385 42.929", "Si 1.165 7.318 43.560", "Si 7.331 6.565 40.878", "Si 0.400 1.173 40.941", "Ti 4.166 1.192 38.938", "Ti 1.938 1.935 42.981", "Si 4.255 1.166 43.561", "Si 2.698 0.396 40.939", "Si 3.478 2.696 40.941", "Ti 2.686 4.186 38.955", "Ti 0.387 5.015 42.936", "Si 2.712 4.251 43.560", "Si 1.180 3.473 40.938", "Si 1.939 5.784 40.911", "Ti 7.412 2.677 38.938", "Ti 5.021 3.485 42.929", "Si 7.321 2.703 43.562", "Si 5.788 1.934 40.895", "Si 6.561 4.246 40.876", "Ti 5.788 5.783 38.748", "Ti 3.490 6.553 42.936", "Si 5.788 5.784 43.579", "Si 4.246 5.004 40.878", "Si 5.016 7.322 40.875", "Si 0.430 5.056 38.198", "Ti 2.709 0.396 45.804", "Si 0.397 1.162 45.164", "Ti 5.789 1.935 45.805", "Si 3.482 2.709 45.164", "Ti 4.250 5.016 45.805", "Si 1.940 5.785 45.167", "Ti 1.170 3.475 45.804", "Si 6.560 4.243 45.173", "Ti 7.328 6.554 45.805", "Si 5.018 7.327 45.173", "Ti 0.400 1.166 49.817", "Si 2.709 0.396 50.507", "Si 1.169 7.325 47.816", "Si 1.940 1.936 47.818", "Ti 4.250 1.166 52.649", "Si 1.941 1.936 52.151", "Si 2.711 0.397 54.654", "Si 3.480 2.706 54.655", "Ti 3.479 2.705 49.817", "Si 5.789 1.936 50.507", "Si 4.249 1.166 47.816", "Si 5.019 3.476 47.821", "Ti 7.330 2.706 52.649", "Si 5.020 3.476 52.151", "Si 5.790 1.936 54.654", "Si 6.560 4.246 54.655", "Ti 1.939 5.785 49.816", "Si 4.249 5.015 50.507", "Si 2.709 4.245 47.816", "Si 3.479 6.556 47.820", "Ti 5.790 5.786 52.649", "Si 3.480 6.556 52.151", "Si 4.250 5.016 54.654", "Si 5.020 7.326 54.655", "Ti 6.558 4.245 49.817", "Si 1.170 3.476 50.507", "Si 7.328 2.705 47.816", "Si 0.400 5.014 47.819", "Ti 2.710 4.246 52.649", "Si 0.401 5.016 52.151", "Si 1.171 3.476 54.654", "Si 1.941 5.786 54.655", "Ti 5.020 7.325 49.817", "Si 7.329 6.555 50.507", "Si 5.789 5.785 47.817", "Si 6.560 0.396 47.821", "Ti 1.171 7.326 52.649", "Si 6.561 0.397 52.151", "Si 7.330 6.556 54.654", "Si 0.401 1.166 54.655"]}, "notes_on_the_results": {"warnings": ["On some of the other sites r²SCAN's Fermi level reaches a band edge, which limits their shifts.", "In r²SCAN the fit leaves C49-TiSi₂ under a mean pressure of 8.3 GPa, which can move a misfitting dopant's energy there by tenths of an eV from a relaxed film's.", "At the interface, the lowest site is a distorted one only at the higher density, and the lower density's values take an undistorted one.", "On one or more of the main sites, an atom beside Se bonds to one beside its copy in the next cell. A lone dopant may not be able to take that form, so any values at the lower density are the better guide.", "A form of the main sites' sort that r²SCAN puts up to 0.3 eV lower was set aside, in which an atom beside Se bonds to one beside its copy in the next cell. Where such forms were tried in a wider cell of bulk-like Si, they didn't survive.", "In r²SCAN a site about halfway to the interior of Si differs from the like site there by −0.12 eV, so that reference depends on its depth or its neighbours."]}, "run_times": ["r²SCAN relaxation in our DFT code, 30 runs (176 to 352 atoms): 179 to 1,097 s each on 16 vCPUs (AMD EPYC).", "search of the dopant's sites with the learned potential PET-MAD (176 atoms): 749 s on 16 vCPUs (AMD EPYC).", "r²SCAN single point in our DFT code, 26 runs (176 to 352 atoms): 123 to 932 s each on 16 vCPUs (AMD EPYC, Intel Xeon).", "HSE06 single point in our DFT code, 6 runs (176 atoms): 361 to 782 s each on 60 vCPUs (AMD EPYC, Intel Xeon).", "HSE06 single point in our DFT code, 6 runs (176 atoms): 357 to 424 s each on 32 vCPUs (AMD EPYC).", "r²SCAN single point in our DFT code, 4 runs (352 atoms): 408 to 467 s each on 32 vCPUs (AMD EPYC).", "r²SCAN band edges of a bulk crystal in our DFT code, 2 runs (2 atoms): 5 s each on 16 vCPUs (AMD EPYC).", "HSE06 band edges of a bulk crystal in our DFT code (2 atoms): 7 s on 16 vCPUs (AMD EPYC)."]}